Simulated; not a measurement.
{"formula": "Zr2TiS4", "space_group": "C2/m", "property": "Bader charges", "method": {"name": "r²SCAN, with Bader's analysis of the density", "program": "our DFT code", "known_error": "In our tests on over 100 crystals, our DFT code's and VASP's mean charges of an element differed by 0.01 e in the median, and by about 0.3 e at most, in perchlorates, where our DFT code's match a calculation with all the electrons."}, "notes": ["Sites are numbered by element in the order of the structure's list, and are given only where an element's atoms differ by 0.05 e or more.", "A Bader charge is not an oxidation state: in a salt it's usually smaller, and in an alloy it also counts how the atoms share the space.", "Our own script averages the atoms' charges, and gives any maximum of the density on a bond between two like atoms of a non-metal or metalloid to those atoms.", "Electrons between the atoms, as in an electride, count as an atom's unless the density has a maximum there.", "The remaining notes are on the crystal's structure and ground state.", "Without a U, r²SCAN can turn an insulating sulfide or selenide with moments into a metal, as r²SCAN did GaV₄S₈ in our tests, though most such metals had no gap in HSE06 either.", "r²SCAN can give a metal moments that are too large, or that the real one lacks, and can choose the wrong order."], "caution": "The crystal's structure or ground state is in some doubt; see the notes after the results.", "structure": {"cell": {"a": 13.75, "b": 3.557, "c": 6.253, "beta": 117.35}, "sites": [["Zr", "4i", 0.2571, 0, 0.2446], ["Ti", "2a", 0, 0, 0], ["S", "4i", 0.1178, 0, 0.7939], ["S", "4i", 0.3767, 0, 0.7186]], "relaxed_in": "r²SCAN", "starting_structure": "a calculated one from the Alexandria database"}, "values": {"mean_charges_e": {"Zr": 1.86, "Ti": 1.53, "S": -1.31}, "charges_of_unlike_sites_e": {"S1": -1.26, "S2": -1.36}, "mean_basin_volumes_Å3": {"Zr": 13.3, "Ti": 10.4, "S": 24.7}}, "ground_state": {"method": "r²SCAN", "program": "our DFT code", "energy_above_hull_meV_per_atom": 54, "magnetic_order": "antiferromagnetic", "kind_of_order_is_decided_in_this_method": false}, "notes_on_the_results": {"notes": ["The remaining notes are on the crystal's structure and ground state.", "The magnetic order is undecided, since the lowest states are too close to rank with confidence."]}, "run_times": {"this_property": ["Our DFT code, r²SCAN single point with Bader charges (28 atoms, 192 k-points, spin-polarised): 3.2 min on 16 vCPUs (AMD EPYC)."]}}